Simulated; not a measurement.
{"formula": "Zn2GeSiN4", "space_group": "P2_1", "property": "point defect", "of": {"defect": "Al on Ge's site"}, "method": {"name": "r²SCAN supercell at one k-point, searched from several starting structures in PBEsol, relaxed in VASP, given its energies by single points in our DFT code, corrected for its size, and set against HSE06's band edges", "program": "VASP 6.6.1 for the supercells' structures, with our DFT code for their energies, our DFT code for the band edges and the permittivity, and pydefect 0.10.1 for the correction", "known_error": "Twenty-four acceptors' levels were 0.26 eV from measured ones on average, and mostly too deep, and localised holes were up to 0.8 eV too deep; formation energies were 0.5 eV off for Schottky and Frenkel pairs, nearly all in halides, and a like calculation of neutral oxygen vacancies was 0.8 eV off. All those tests but the oxygen vacancies' had VASP's energies for the supercells, and not our DFT code's. The cells weren't relaxed again in our DFT code, which would usually change the energies only slightly."}, "notes": ["Charges from +1 to −1 were calculated, in a supercell of 64 atoms whose images lie 9.7 Å apart. There, at one mean-value k-point, away from Γ, VASP relaxed nine defect structures with PBEsol, and then, with r²SCAN, the best at each charge that the defect held. A relaxation stops, often at its first step in the second functional, once it is predicted to gain under 4 meV more in the first or 8 meV in the second, and that gain is counted. One that runs out of steps may have up to 50 meV left. The size correction (after Kumagai and Oba) uses a static permittivity of 9.3 to 10.1 by axis.", "The remaining notes are on the crystal's structure and ground state.", "The gap in r²SCAN is typically 20 to 30% too narrow, by our tests."], "caution": "Some of these results are doubtful; see the notes after them.", "structure": {"cell": {"a": 5.343, "b": 5.098, "c": 6.342, "beta": 90.25}, "sites": [["Zn", "2a", 0.0787, 0, 0.3721], ["Zn", "2a", 0.4106, 0.5009, 0.8788], ["Ge", "2a", 0.4245, 0.503, 0.3704], ["Si", "2a", 0.0742, -0.0011, 0.8786], ["N", "2a", 0.0573, 0.3423, 0.9035], ["N", "2a", 0.091, 0.4007, 0.3482], ["N", "2a", 0.3864, 0.8991, 0.8603], ["N", "2a", 0.4361, 0.8653, 0.3879]], "relaxed_in": "r²SCAN", "starting_structure": "a calculated one from the Materials Project"}, "values": {"host_band_gap_eV": 4.16, "stable_charges": [0, -1], "further_charges_may_be_stable": true, "transition_levels": [{"charges": "0/-1", "above_valence_band_eV": 0.59, "below_conduction_band_eV": 3.57}], "formation_energy_with_fermi_level_at_valence_band_top_eV": {"0": 2.33, "-1": 2.92}, "formation_energy_with_fermi_level_in_mid_gap_eV": 0.84, "growth_for_these_energies": {"chemical_potentials_from_elements_at_0_K_eV": {"Al": -2.59, "Ge": 0.0}, "in_equilibrium_with": ["the phases into which the crystal would decompose, in its place", "elemental Ge", "elemental Zn", "solid ZnGeN₂ from the Materials Project", "solid AlN from the Materials Project"]}, "unpaired_electrons": {"0": 1, "-1": 0}}, "ground_state": {"method": "r²SCAN", "program": "our DFT code", "energy_above_hull_meV_per_atom": 6, "magnetic_order": "none"}, "notes_on_the_results": {"notes": ["Aligned by the mean electrostatic potential, HSE06's valence-band top lies 0.68 eV below r²SCAN's, and its conduction-band bottom 0.26 eV above r²SCAN's, whose gap is 3.22 eV with the supercell's settings. Unless it is said below, a deep level stays put while those edges move, so its depth changes by that edge's shift.", "The formation energies and levels are from single points in our DFT code with r²SCAN, at the same k-point, on the structures that VASP relaxed: the perfect cell's and the defect's at charges of +1 and −1, and also as the trapped hole distorts it. The elements' energies are our DFT code's too, as the chemical potentials are. The structures, the spins, the orbitals that decide which states count and the relaxation that follows a capture are VASP's. So are r²SCAN's own gap and band edges above.", "At the level (0/−1) the hole is localised on a single N (one with 1 Al, 1 Ge and 2 Zn neighbours), though it is at the point of spreading. Its energy is taken from the orbital that it empties, in the distorted cell with that orbital filled, since r²SCAN would spread it out, and moves with the valence-band top from r²SCAN to HSE06. In our tests holes that spread this far over their neighbours came out 0.2 to 0.3 eV too deep in a cell of the usual size. It isn't known whether the defect can turn positive, since no starting structure put a second hole into the first one's distortion.", "At a charge of −1, it has 4 N at 1.86 Å, where Ge had 4 N at 1.85 Å. At a charge of 0 the defect has the localised hole. 40% of its orbital is on one N, with 19% in all on two Zn nearby. The N's bond to Ge, of 1.83 Å, lengthens by 0.04 Å, its bond to Al, of 1.84 Å, lengthens by 0.05 Å, and its 2 bonds to Zn, of 1.97 to 2.00 Å, lengthen by between 0.02 and 0.15 Å.", "By these energies the crystal can't form from N₂ at 1000 K and 1 bar (−1.03 eV for N), so, of the growths that its competing phases allow, the one that needs the least of that gas is taken, whether or not it is the best. These energies put the crystal 6 meV per atom above its competing phases of other formulas, which is within the functional's error, so it is taken as level with them, which narrows the chemical potentials' range or fixes them.", "The following capture's numbers are only for information, and aren't settled, since the carrier is loosely trapped, and in GaN such a one's emission came out 0.8 eV too low. At a charge of 0 the defect can capture an electron from the conduction-band bottom, which frees 3.57 eV. The atoms then move, by 1.3 amu^½ Å in mass-weighted distance, and give 0.48 eV to phonons, so the emission peaks at 3.09 eV. Of that relaxation, 0.19 eV is the correction for the cell's size, mostly for the ions' polarisation beyond it. The motion and its forces are only those within the cell. By the forces that set off that motion, the phonons' mean energy is 63 meV, and so the Huang–Rhys factor is 7.6. That makes the band 0.41 eV wide at half its height in the cold, and 0.44 eV at 300 K. The two states' parabolas cross 5.0 eV up, which is the classical barrier to capture without light. Any error in HSE06's gap passes into these energies.", "With the Fermi level at the valence-band top, the formation energy is 3.87 eV at a charge of +1. By these runs that charge is never stable, and in a larger cell the defect may not keep it.", "With the Fermi level less than 1.24 eV below the conduction-band bottom its energy is below zero, so it would form until it had pushed the Fermi level back.", "Only the nearest neighbours are listed, so longer bonds may be left out. HSE06 often makes so wide a gap too narrow, by a few tenths of an eV or, in the widest, by over 2 eV, so levels may lie further from one edge or both than is given, and one just inside the true gap may be missed. The edges' error also passes into the formation energies of charged states, and of those with a shallow or localised carrier."]}, "run_times": {"this_property": ["Our DFT code, r²SCAN single point (16 atoms, 54 k-points): 17 s on 4 vCPUs (Intel Xeon Platinum 8259CL).", "Our DFT code, HSE06 single point with band energies (16 atoms, 36 k-points, bands at 3 k-points): 67 s on 16 vCPUs (Intel Xeon).", "Our DFT code, r²SCAN single point with band energies (16 atoms, 108 k-points, bands at 4 k-points): 25 s on 4 vCPUs (Intel Xeon 6975P-C).", "Our DFT code, r²SCAN DFPT Γ-point phonons, permittivity and Born charges with their ground state (16 atoms, 54 k-points, further k-points of its own for the field's response): 1.7 min on 4 vCPUs (Intel Xeon 6975P-C).", "pydefect, finite-size charge corrections, 13 runs: 1 to 3 s each on 4 vCPUs, summing to 26 s.", "Our DFT code, r²SCAN single point, 4 runs (64 atoms, 1 k-point): from 21 s to 35 s (charged cell) on 4 vCPUs (Intel Xeon), summing to 2.0 min.", "Our DFT code, r²SCAN single point with band energies (16 atoms, 108 k-points, bands at 14 k-points): 40 s on 4 vCPUs (Intel Xeon).", "Its runs, timed or not, include those on the perfect crystal, and any on an element, but not those behind its hull of competing phases."]}}